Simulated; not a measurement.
{"material": "amorphous Al₄₃Si₂₁Hf₁₈Ta₁₈ oxide", "family": "amorphous high-κ oxides", "design": {"base": "Al", "second": "Hf", "second_percent": 18, "third": "Si", "third_percent": 21, "fourth": "Ta", "fourth_percent": 18, "nitrogen": 0}, "nominal_atomic_percent": {"Al": 14.96, "Hf": 6.26, "O": 65.22, "Si": 7.3, "Ta": 6.26}, "method": "One cell of this glass, which learned potentials quenched from the melt and DFT then relaxed. One cell's values scatter about the glass's. Springs kept the hot anions from pairing. So fast a quench leaves more disorder than a real glass has, and the composition may really crystallise or unmix. VASP then calculated the cells in r²SCAN+rVV10 at one k-point, without spin. A cell counts as relaxed if no force is over 0.15 eV/Å. A learned potential proposes how the ions follow a strain or a field, and directions in which it slides are pinned. That can leave one cell's modulus a fifth too high. The moduli are Voigt's averages, an upper bound. Neighbours are counted within 1.32 times the cation's usual distance to its three nearest anions, and their means are over the cations. The mean bond length averages each kind of bond's median. The formation energy is from the elements' crystals and molecules, whose runs had their own cutoff and k-meshes, with no correction. The electrons' responses are plain r²SCAN's. The spectrum is of independent electrons on a finer mesh, with the empty bands raised by HSE06's shift. Tauc's line is fitted where α is 30,000 to 200,000 per cm, and no gap is given where it ends well below the cells' lowest transitions. The index is at 633 nm, from ε∞ in a finite field, with that spectrum's dispersion.", "check_against_measurements": {"summary": "Against measurements on dense films and bulk glasses of oxides and oxynitrides, this method's mean error, and its root-mean-square error in a change, were: density 1% low and 5% (45 cases); Young's modulus 18% low and 21% (29 cases); index 1% high and 3% (34 cases); dielectric constant κ 3% low and 37% (76 cases); Tauc gap 13% low and 23% (31 cases, and 1 with no value). Over amorphous materials of all sorts, they were 1% high and 2% for 50 bond lengths, and 1% high and 13% for 53 coordination numbers. No formation energy or thermal conductivity was compared.", "properties": {"density": {"bar": "met", "least_change_taken_as_resolved": "12%"}, "Young's modulus": {"bar": "missed, with an error in a change of 21% (23% among films), against a bar of 11% and 64% for predicting no change", "least_change_taken_as_resolved": "26%"}, "refractive index": {"bar": "missed, with an error in a change of 4.1% among films, against a bar of 3.5% and 19% for predicting no change", "least_change_taken_as_resolved": "7%"}, "dielectric constant κ": {"bar": "missed, with an error in a change of 37% (45% among films), against a bar of 15% and 90% for predicting no change", "least_change_taken_as_resolved": "57%"}, "Tauc gap": {"bar": "missed, with an error in a change of 23%, against a bar of 9% and 39% for predicting no change", "least_change_taken_as_resolved": "26%"}, "mean bond length": {"bar": "missed, with an error in a change of 2.7% among films, against a bar of 2% and 22% for predicting no change", "least_change_taken_as_resolved": "4%"}, "mean coordination number": {"bar": "missed, with an error in a change of 13% (15% among films), against a bar of 10% and 69% for predicting no change", "least_change_taken_as_resolved": "17%"}}}, "atoms_in_the_cell": {"Al": 16, "Hf": 6, "O": 67, "Si": 8, "Ta": 6}, "density_g_per_cm3": 4.973, "youngs_modulus_gpa": 92.729, "mean_coordination": 4.833, "mean_bond_length_angstrom": 1.858, "formation_energy_ev_per_atom": -3.174, "static_dielectric_constant": 9.486, "refractive_index": 1.778, "tauc_gap_ev": 5.069, "bulk_modulus_gpa": 71.417, "shear_modulus_gpa": 36.121, "electronic_dielectric_constant": 3.088, "hse06_gap_between_levels_at_gamma_ev": 4.789, "failures": [], "structure_from_the_learned_potential": {"cubic_cell_side_angstrom": 10.933, "positions_angstrom": {"Al": [[5.925, 7.911, 9.721], [3.1, 10.384, 5.685], [7.525, 9.068, 1.138], [3.765, 1.72, 9.919], [2.72, 7.656, 9.007], [10.141, 0.597, 10.212], [6.713, 3.373, 7.479], [6.098, 1.287, 1.648], [5.031, 6.953, 1.271], [2.047, 10.112, 10.909], [4.478, 10.086, 8.786], [4.384, 1.648, 7.152], [5.453, 4.921, 3.829], [0.528, 9.747, 7.223], [8.663, 8.492, 8.165], [5.255, 8.791, 6.044]], "Hf": [[7.335, 6.249, 7.055], [6.777, 0.65, 9.907], [2.98, 4.214, 7.734], [0.321, 6.95, 7.499], [0.888, 1.904, 7.377], [8.627, 3.144, 4.823]], "O": [[5.768, 7.33, 6.776], [0.233, 0.727, 2.592], [0.083, 8.558, 5.939], [1.716, 8.414, 7.734], [9.381, 1.322, 0.657], [2.504, 6.059, 8.331], [2.404, 2.099, 0.012], [6.83, 2.831, 2.058], [1.774, 10.921, 6.752], [5.648, 5.292, 2.03], [9.024, 9.457, 4.554], [2.32, 10.246, 1.661], [2.414, 3.427, 5.656], [7.059, 10.825, 0.999], [10.326, 8.988, 8.507], [5.236, 6.249, 10.325], [6.407, 4.89, 8.414], [3.715, 8.697, 5.058], [10.285, 0.296, 6.886], [0.602, 9.339, 3.5], [9.747, 4.832, 4.326], [7.406, 7.462, 8.839], [8.229, 5.251, 1.756], [6.187, 8.121, 0.529], [4.884, 7.822, 2.806], [2.911, 2.079, 8.087], [7.43, 1.967, 8.302], [1.252, 4.811, 3.295], [5.303, 1.577, 0.081], [7.87, 1.523, 5.781], [6.637, 4.11, 10.798], [0.32, 7.11, 1.188], [5.078, 0.971, 8.624], [4.946, 0.845, 2.85], [7.222, 4.7, 4.096], [7.738, 8.221, 2.703], [2.345, 7.143, 3.458], [10.097, 7.24, 3.703], [7.699, 7.095, 4.904], [2.201, 4.57, 0.918], [8.988, 8.636, 0.185], [4.376, 9.968, 7.025], [5.066, 3.22, 6.918], [4.088, 1.003, 5.58], [7.867, 9.729, 7.15], [3.244, 10.818, 9.851], [10.777, 6.687, 9.455], [6.167, 9.799, 9.426], [7.873, 4.262, 6.514], [2.401, 0.168, 4.11], [0.116, 1.504, 9.053], [4.289, 8.328, 9.127], [1.089, 3.852, 7.865], [6.371, 9.42, 4.863], [3.278, 6.85, 1.015], [4.777, 3.35, 4.027], [9.234, 2.344, 3.147], [10.584, 2.846, 5.695], [4.24, 3.827, 9.475], [0.256, 10.213, 10.752], [8.695, 0.116, 9.275], [2.515, 2.478, 2.581], [4.46, 6.084, 4.637], [9.189, 7.039, 7.17], [1.829, 8.417, 10.344], [0.235, 2.999, 1.376], [0.872, 5.841, 5.949]], "Si": [[1.4, 10.604, 2.906], [6.894, 4.307, 1.447], [1.842, 3.023, 1.175], [10.445, 8.655, 4.424], [5.535, 4.766, 9.806], [3.852, 7.447, 3.959], [10.186, 1.844, 1.949], [7.621, 8.666, 4.278]], "Ta": [[0.852, 4.285, 5.006], [3.772, 1.841, 3.818], [1.811, 6.182, 1.89], [8.621, 6.049, 3.467], [8.485, 0.521, 7.251], [10.751, 8.171, 10.598]]}}, "structure_relaxed_by_dft": {"cubic_cell_side_angstrom": 10.906, "positions_angstrom": {"Al": [[5.947, 7.903, 9.721], [3.124, 10.372, 5.659], [7.526, 9.058, 1.161], [3.757, 1.708, 9.928], [2.74, 7.624, 9.033], [10.137, 0.684, 10.126], [6.677, 3.358, 7.478], [6.003, 1.257, 1.724], [5.022, 6.937, 1.276], [2.044, 10.117, 10.881], [4.504, 10.065, 8.792], [4.359, 1.622, 7.156], [5.425, 4.948, 3.83], [0.563, 9.691, 7.208], [8.676, 8.448, 8.122], [5.24, 8.752, 6.058]], "Hf": [[7.329, 6.223, 7.034], [6.781, 0.685, 9.942], [3.107, 4.204, 7.779], [0.37, 6.886, 7.424], [0.881, 1.876, 7.219], [8.56, 3.097, 4.82]], "O": [[5.735, 7.271, 6.768], [0.205, 0.742, 2.557], [0.121, 8.514, 5.921], [1.75, 8.346, 7.726], [9.329, 1.348, 0.609], [2.6, 6.0, 8.403], [2.316, 2.105, 10.832], [6.775, 2.801, 2.098], [1.806, 10.876, 6.77], [5.643, 5.29, 2.032], [9.015, 9.419, 4.56], [2.3, 10.239, 1.657], [2.25, 2.988, 5.291], [7.027, 10.804, 1.06], [10.324, 8.961, 8.473], [5.249, 6.233, 10.336], [6.372, 4.873, 8.409], [3.704, 8.695, 5.061], [10.284, 0.24, 6.813], [0.577, 9.327, 3.464], [9.729, 4.793, 4.37], [7.406, 7.443, 8.808], [8.24, 5.195, 1.769], [6.191, 8.107, 0.555], [4.868, 7.803, 2.814], [2.882, 2.102, 8.07], [7.403, 1.976, 8.314], [1.243, 4.8, 3.309], [5.251, 1.553, 0.133], [7.792, 1.513, 5.806], [6.657, 4.075, 10.795], [0.301, 7.119, 1.172], [5.072, 1.0, 8.636], [4.86, 0.888, 2.942], [7.19, 4.702, 4.088], [7.737, 8.181, 2.712], [2.306, 7.165, 3.449], [10.1, 7.195, 3.708], [7.7, 7.063, 4.919], [2.153, 4.583, 0.867], [8.977, 8.652, 0.186], [4.392, 9.945, 7.037], [4.982, 3.253, 6.944], [4.121, 0.986, 5.584], [7.865, 9.692, 7.134], [3.252, 10.793, 9.829], [10.796, 6.673, 9.405], [6.186, 9.802, 9.438], [7.814, 4.245, 6.497], [2.341, 0.188, 4.135], [0.022, 1.651, 8.912], [4.309, 8.311, 9.14], [1.19, 3.897, 7.447], [6.352, 9.373, 4.871], [3.265, 6.838, 1.025], [4.715, 3.409, 4.056], [9.182, 2.347, 3.127], [10.445, 2.809, 5.721], [4.252, 3.787, 9.533], [0.276, 10.26, 10.635], [8.686, 0.121, 9.248], [2.517, 2.468, 2.474], [4.403, 6.083, 4.647], [9.206, 6.985, 7.139], [1.834, 8.42, 10.333], [0.193, 3.02, 1.347], [1.047, 5.871, 5.855]], "Si": [[1.379, 10.604, 2.901], [6.884, 4.272, 1.482], [1.798, 3.033, 1.119], [10.438, 8.619, 4.412], [5.552, 4.75, 9.827], [3.811, 7.449, 3.957], [10.125, 1.857, 1.919], [7.61, 8.631, 4.286]], "Ta": [[0.818, 4.238, 5.021], [3.642, 1.933, 3.879], [1.778, 6.174, 1.891], [8.615, 6.018, 3.473], [8.494, 0.511, 7.258], [10.735, 8.176, 10.535]]}}, "run_times": ["melt and quench on the learned potential PET-MAD-S 1.6 (with VASP's single points, to correct its pressure), 6 runs (98 to 103 atoms): 3,601 to 7,582 s each on 4 vCPUs (AMD EPYC, Intel Xeon).", "r²SCAN+rVV10 relaxation in VASP, 6 runs (98 to 103 atoms): 391 to 658 s each on 16 vCPUs (AMD EPYC, Intel Xeon).", "r²SCAN response to a field in VASP, 4 runs (98 to 103 atoms): 830 to 2,167 s each on 16 vCPUs (AMD EPYC, Intel Xeon).", "r²SCAN+rVV10 force constants in VASP, 4 runs (98 to 103 atoms): 434 to 761 s each on 16 vCPUs (AMD EPYC).", "r²SCAN+rVV10 elastic constants in VASP, 6 runs (98 to 103 atoms): 614 to 1,551 s each on 16 vCPUs (AMD EPYC, Intel Xeon).", "HSE06 levels in VASP, 4 runs (98 to 103 atoms): 180 to 263 s each on 16 vCPUs (AMD EPYC).", "r²SCAN optical spectrum in VASP, 4 runs (98 to 103 atoms): 416 to 440 s each on 16 vCPUs (AMD EPYC, Intel Xeon)."]}